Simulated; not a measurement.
{"material": "amorphous Nb₀.₇Ti₀.₃O₂.₃₅ on InGaAs₂", "family": "amorphous insulators on silicon, germanium and other cubic channels", "design": {"channel": "InGaAs2", "host": "Nb", "guest": "Ti", "share": 0.3, "nitrogen": 0}, "what": "one periodic stack of amorphous Nb₀.₇Ti₀.₃O₂.₃₅ and InGaAs₂(001), with two interfaces", "formula": "Ga24In24Nb28Ti12As40O106", "method": "A stack is periodic, with two abrupt interfaces on InGaAs₂(001), and has no native oxide, interlayer, hydrogen or fixed charge. Both of the channel's faces end in Ga and In. The insulator has just enough extra anions to take the electrons of the faces' cut bonds. The channel is an unstrained, ordered cell of eight atoms, and not a random alloy. The insulator was melted and quenched between the faces by the learned potential PET-MAD, with every mass set to 25 u, under restraints that keep the channel whole, its back bonds free of anions, the anions apart and the film unpolarised. Then r²SCAN relaxed it for up to about eight steps at one k-point, with the channel's inner planes held, and lined up the two sides by the potentials at their atoms. The insulator's edges are medians over 6 cells of the glass alone, which PET-MAD quenched and r²SCAN relaxed. They are from PBE0 with 1/ε∞ of exact exchange, in one snapshot of PET-MAD's zero-point and 300 K vibrations. The channel's edges are HSE06's at r²SCAN's lattice, with the valence edge raised as spin–orbit coupling raises r²SCAN's. The code is our DFT code, but for the channel's lattice and spin–orbit shift and the glass's ε∞, which are VASP's.", "check_against_measurements": {"summary": "This method failed its check, against internal photoemission from one group on 12 channels and photoemission from seven groups on silicon. Between channels, a change in the insulator's conduction edge over the channel's valence edge was 0.68 eV off (root mean square), where 0.5 was allowed and predicting no change gives 0.70. A change of insulator was 0.69 eV off for electrons, against 0.64, and 0.87 for holes, against 0.92. Without silica, both were about twice as far off as predicting no change. Against internal photoemission, the conduction edges of insulators other than silica lay 0.5 eV too low on silicon, on average, and 0.5 eV too high on germanium. Barriers for holes were 0.7 eV too high on average, and Al₂O₃'s and HfO₂'s on silicon 0.9 to 2.3 eV too high. Nine of the alloy channels weren't compared, SiGe among them. The channel's gap, which the barrier for electrons subtracts, is unchecked, as are the density, the permittivity and the bonds.", "properties": {}}, "caveats": ["The potential feels no long-range field, and it sets where the ions near the interface end up, and so the interface's dipole. Melting eight pairs again in r²SCAN moved their mean barriers by up to 0.7 eV, and the standard errors leave that out.", "A stack has a gap if r²SCAN gives it over 0.3 eV at its one k-point. The others are averaged in, and the mean is unsound if they are the majority.", "By our own rule, a cell is partly crystallised if its cations' strongest Bragg peak is over half a perfect crystal's. Glassy ones have 0.15 to 0.4 of it, and some lie between.", "The hybrid's gaps of these glasses can miss those of real films by about 2 eV either way. Silica's is 9.9 eV against a measured 8.9 (Afanas'ev and Stesmans, 2000)."], "this_stack": {"electron_barrier_ev": 1.635, "hole_barrier_ev": 3.157, "r2scan_gap_at_one_k_point_ev": 1.365}, "mean_of_all_stacks": {"electron_barrier_ev": 1.396, "hole_barrier_ev": 3.396, "percent_with_a_gap": 100.0}, "partly_crystallised": false, "strongest_bragg_peak_of_the_cations": 0.256, "mean_atom_of_the_channel_faces": {"bonds_to_insulator_anions": 2.375, "bonds_to_insulator_cations": 0.25, "bonds_along_the_face": 0.0, "share_with_under_four_bonds": 0.0}, "largest_force_left_ev_angstrom": 0.38, "quench_ps": 13.8, "structure_from_learned_potential": {"lattice_angstrom": [[11.782, 0.0, 0.0], [0.0, 11.782, 0.0], [0.0, 0.0, 37.579]], "sites_fractional": [["Ga", 0.0016, 0.9838, 0.3833], ["In", 0.2096, 0.2107, 0.4014], ["Ga", 0.0142, 0.5151, 0.382], ["In", 0.2577, 0.7252, 0.3975], ["Ga", 0.5039, 0.9964, 0.3823], ["In", 0.7149, 0.1999, 0.4046], ["Ga", 0.524, 0.5131, 0.3928], ["In", 0.7455, 0.7495, 0.3885], ["As", 0.1196, 0.3614, 0.3541], ["As", 0.3696, 0.1278, 0.3523], ["As", 0.1246, 0.8555, 0.3505], ["As", 0.3891, 0.6195, 0.3531], ["As", 0.6183, 0.3595, 0.3568], ["As", 0.8787, 0.1308, 0.3562], ["As", 0.6215, 0.875, 0.3466], ["As", 0.8783, 0.6258, 0.349], ["Ga", 0.9952, 0.2479, 0.3142], ["In", 0.2449, 0.9952, 0.3131], ["Ga", 0.0008, 0.7509, 0.3119], ["In", 0.2503, 0.4963, 0.3142], ["Ga", 0.4954, 0.2509, 0.3149], ["In", 0.758, 0.0094, 0.3122], ["Ga", 0.4966, 0.747, 0.3124], ["In", 0.7396, 0.488, 0.3141], ["As", 0.1151, 0.125, 0.2743], ["As", 0.385, 0.375, 0.2743], ["As", 0.1151, 0.625, 0.2743], ["As", 0.385, 0.875, 0.2743], ["As", 0.6151, 0.125, 0.2743], ["As", 0.885, 0.375, 0.2743], ["As", 0.6151, 0.625, 0.2743], ["As", 0.885, 0.875, 0.2743], ["Ga", 0.0, 0.0, 0.2351], ["In", 0.25, 0.25, 0.2351], ["Ga", 0.0, 0.5, 0.2351], ["In", 0.25, 0.75, 0.2351], ["Ga", 0.5, 0.0, 0.2351], ["In", 0.75, 0.25, 0.2351], ["Ga", 0.5, 0.5, 0.2351], ["In", 0.75, 0.75, 0.2351], ["As", 0.1151, 0.375, 0.1959], ["As", 0.385, 0.125, 0.1959], ["As", 0.1151, 0.875, 0.1959], ["As", 0.385, 0.625, 0.1959], ["As", 0.6151, 0.375, 0.1959], ["As", 0.885, 0.125, 0.1959], ["As", 0.6151, 0.875, 0.1959], ["As", 0.885, 0.625, 0.1959], ["Ga", 0.0, 0.25, 0.1568], ["In", 0.25, 0.0, 0.1568], ["Ga", 0.0, 0.75, 0.1568], ["In", 0.25, 0.5, 0.1568], ["Ga", 0.5, 0.25, 0.1568], ["In", 0.75, 0.0, 0.1568], ["Ga", 0.5, 0.75, 0.1568], ["In", 0.75, 0.5, 0.1568], ["As", 0.1151, 0.125, 0.1176], ["As", 0.385, 0.375, 0.1176], ["As", 0.1151, 0.625, 0.1176], ["As", 0.385, 0.875, 0.1176], ["As", 0.6151, 0.125, 0.1176], ["As", 0.885, 0.375, 0.1176], ["As", 0.6151, 0.625, 0.1176], ["As", 0.885, 0.875, 0.1176], ["Ga", 0.9982, 0.0021, 0.078], ["In", 0.2524, 0.247, 0.0797], ["Ga", 0.0013, 0.5033, 0.0783], ["In", 0.2525, 0.7489, 0.0762], ["Ga", 0.5118, 0.9885, 0.0786], ["In", 0.7587, 0.2416, 0.0784], ["Ga", 0.5052, 0.4971, 0.0802], ["In", 0.7464, 0.7568, 0.077], ["As", 0.1235, 0.3765, 0.0404], ["As", 0.3907, 0.1195, 0.0427], ["As", 0.1072, 0.8778, 0.0381], ["As", 0.4038, 0.6211, 0.0402], ["As", 0.6293, 0.3802, 0.0427], ["As", 0.8822, 0.1168, 0.0347], ["As", 0.6083, 0.8666, 0.0352], ["As", 0.8897, 0.6328, 0.0396], ["Ga", 0.9845, 0.2742, 0.0056], ["In", 0.2473, 0.0091, 0.0035], ["Ga", 0.9774, 0.7645, 0.9955], ["In", 0.2654, 0.4974, 0.0038], ["Ga", 0.5252, 0.235, 0.0102], ["In", 0.7404, 0.9866, 0.9929], ["Ga", 0.5166, 0.6944, 0.9869], ["In", 0.754, 0.5091, 0.0001], ["O", 0.6008, 0.9452, 0.8837], ["Nb", 0.514, 0.8945, 0.7601], ["Nb", 0.8808, 0.1048, 0.8072], ["O", 0.6794, 0.1692, 0.8887], ["Nb", 0.6096, 0.1138, 0.6179], ["Nb", 0.9047, 0.3474, 0.9383], ["Nb", 0.8397, 0.9267, 0.5497], ["O", 0.6169, 0.2333, 0.5822], ["O", 0.56, 0.1035, 0.4153], ["O", 0.4991, 0.4429, 0.5036], ["O", 0.7298, 0.8267, 0.8338], ["O", 0.5613, 0.5421, 0.9708], ["O", 0.2858, 0.138, 0.7859], ["O", 0.2678, 0.6832, 0.902], ["O", 0.6643, 0.2751, 0.5067], ["O", 0.2131, 0.2721, 0.8355], ["Nb", 0.0777, 0.5675, 0.4546], ["O", 0.1653, 0.9367, 0.8201], ["Ti", 0.7404, 0.0104, 0.8903], ["O", 0.0821, 0.9734, 0.4822], ["O", 0.0251, 0.6597, 0.8575], ["Ti", 0.3119, 0.8637, 0.8223], ["Nb", 0.3942, 0.538, 0.4788], ["Ti", 0.9913, 0.1789, 0.5611], ["O", 0.0404, 0.1177, 0.8158], ["O", 0.7105, 0.6924, 0.8939], ["Nb", 0.5655, 0.3368, 0.4717], ["Nb", 0.192, 0.1069, 0.8281], ["Nb", 0.484, 0.4482, 0.938], ["O", 0.8583, 0.8469, 0.9718], ["O", 0.3472, 0.0185, 0.8392], ["O", 0.043, 0.7598, 0.9492], ["O", 0.8661, 0.8551, 0.7396], ["O", 0.6353, 0.9815, 0.6514], ["O", 0.5483, 0.6466, 0.8398], ["O", 0.1849, 0.8086, 0.5194], ["Nb", 0.1911, 0.0307, 0.9237], ["O", 0.5595, 0.6224, 0.4773], ["O", 0.111, 0.2428, 0.535], ["O", 0.7604, 0.2869, 0.9515], ["O", 0.4689, 0.9163, 0.4256], ["O", 0.0162, 0.7046, 0.4739], ["Nb", 0.4584, 0.0168, 0.8802], ["O", 0.6452, 0.8172, 0.7641], ["O", 0.8599, 0.3081, 0.8886], ["O", 0.9603, 0.8145, 0.5467], ["O", 0.1677, 0.2752, 0.4532], ["O", 0.8282, 0.8785, 0.9056], ["O", 0.4137, 0.8764, 0.5524], ["Ti", 0.8882, 0.0543, 0.6319], ["O", 0.8629, 0.2606, 0.5556], ["O", 0.6015, 0.6485, 0.4065], ["O", 0.839, 0.0545, 0.8527], ["O", 0.5282, 0.1625, 0.657], ["Ti", 0.7177, 0.2134, 0.5465], ["Nb", 0.0348, 0.8351, 0.5027], ["O", 0.5112, 0.2998, 0.9655], ["O", 0.676, 0.3394, 0.4368], ["O", 0.4333, 0.3143, 0.8229], ["O", 0.3919, 0.6944, 0.4406], ["O", 0.8704, 0.9001, 0.4927], ["O", 0.5179, 0.1357, 0.8447], ["O", 0.5325, 0.0455, 0.5013], ["Ti", 0.5774, 0.0461, 0.6895], ["Nb", 0.1619, 0.34, 0.4973], ["Nb", 0.3117, 0.3843, 0.8519], ["O", 0.4859, 0.1321, 0.9134], ["Ti", 0.5496, 0.2741, 0.8669], ["O", 0.7831, 0.5218, 0.852], ["O", 0.7865, 0.9964, 0.7841], ["O", 0.4016, 0.3446, 0.8896], ["O", 0.2351, 0.1239, 0.9593], ["Nb", 0.8113, 0.8124, 0.7893], ["O", 0.0589, 0.4608, 0.4943], ["O", 0.2955, 0.4126, 0.5049], ["O", 0.3116, 0.0951, 0.435], ["O", 0.9582, 0.829, 0.8104], ["O", 0.795, 0.6109, 0.957], ["O", 0.4924, 0.2251, 0.7539], ["O", 0.0111, 0.2495, 0.9548], ["O", 0.3342, 0.9631, 0.9073], ["O", 0.8994, 0.4042, 0.9878], ["O", 0.2209, 0.8946, 0.9593], ["O", 0.6517, 0.3437, 0.8396], ["O", 0.718, 0.0553, 0.5419], ["O", 0.9729, 0.4814, 0.4288], ["O", 0.617, 0.1288, 0.9872], ["O", 0.7001, 0.0649, 0.7177], ["Nb", 0.4424, 0.171, 0.7934], ["O", 0.9993, 0.1334, 0.6082], ["Nb", 0.5435, 0.7422, 0.4492], ["O", 0.9041, 0.0186, 0.6789], ["O", 0.3275, 0.9543, 0.4821], ["O", 0.464, 0.2206, 0.4652], ["Nb", 0.349, 0.819, 0.5122], ["O", 0.1822, 0.4589, 0.8768], ["O", 0.3832, 0.8278, 0.7803], ["O", 0.1964, 0.8442, 0.4327], ["O", 0.5246, 0.0236, 0.7858], ["O", 0.9373, 0.1059, 0.753], ["O", 0.8324, 0.2549, 0.8077], ["O", 0.9471, 0.0491, 0.5411], ["Nb", 0.8114, 0.3677, 0.8459], ["O", 0.4171, 0.8177, 0.8576], ["Ti", 0.8104, 0.9365, 0.4481], ["O", 0.1802, 0.6311, 0.9805], ["O", 0.1095, 0.061, 0.4114], ["Ti", 0.9727, 0.8794, 0.9248], ["O", 0.6938, 0.8474, 0.5432], ["O", 0.7768, 0.0788, 0.4419], ["O", 0.361, 0.6579, 0.5117], ["O", 0.6238, 0.775, 0.9615], ["Ti", 0.0786, 0.8058, 0.8414], ["O", 0.0703, 0.8723, 0.8852], ["O", 0.4867, 0.9432, 0.7128], ["O", 0.3459, 0.539, 0.837], ["Nb", 0.4532, 0.0541, 0.4555], ["O", 0.2353, 0.5467, 0.457], ["O", 0.8502, 0.9403, 0.5991], ["O", 0.4644, 0.4579, 0.4363], ["O", 0.0321, 0.0114, 0.9383], ["O", 0.1773, 0.1068, 0.8801], ["O", 0.3849, 0.733, 0.9638], ["O", 0.5422, 0.0128, 0.5838], ["Nb", 0.5668, 0.9439, 0.5386], ["Nb", 0.849, 0.0082, 0.728], ["Nb", 0.6311, 0.1982, 0.9386], ["Ti", 0.7524, 0.7424, 0.9396], ["O", 0.512, 0.8326, 0.4944], ["O", 0.9749, 0.4203, 0.8365], ["O", 0.4675, 0.5724, 0.9025], ["O", 0.7854, 0.6611, 0.7963], ["O", 0.1135, 0.6208, 0.4043], ["O", 0.7331, 0.0512, 0.939], ["O", 0.972, 0.4809, 0.9164], ["O", 0.5971, 0.3518, 0.9102], ["O", 0.9016, 0.8965, 0.4112], ["O", 0.7678, 0.1447, 0.626], ["O", 0.2254, 0.7405, 0.8335], ["Nb", 0.2369, 0.7352, 0.9485], ["Nb", 0.0364, 0.5108, 0.8713], ["Nb", 0.3934, 0.6568, 0.8673], ["O", 0.3408, 0.4503, 0.9562], ["Ti", 0.1937, 0.9816, 0.4483], ["Nb", 0.6997, 0.6693, 0.8456], ["O", 0.6943, 0.8271, 0.439]]}, "structure_after_r2scan": {"lattice_angstrom": [[11.782, 0.0, 0.0], [0.0, 11.782, 0.0], [0.0, 0.0, 37.579]], "sites_fractional": [["Ga", 0.0046, 0.9863, 0.385], ["In", 0.2137, 0.2133, 0.403], ["Ga", 0.014, 0.5178, 0.383], ["In", 0.2588, 0.7255, 0.3981], ["Ga", 0.5041, 0.9982, 0.3843], ["In", 0.7163, 0.2006, 0.4066], ["Ga", 0.5268, 0.5165, 0.3938], ["In", 0.7498, 0.7534, 0.3893], ["As", 0.1192, 0.3625, 0.3555], ["As", 0.372, 0.1307, 0.354], ["As", 0.1256, 0.8571, 0.3515], ["As", 0.3913, 0.621, 0.3533], ["As", 0.6192, 0.3595, 0.3582], ["As", 0.8806, 0.1326, 0.3574], ["As", 0.6213, 0.8763, 0.3478], ["As", 0.8801, 0.6291, 0.3495], ["Ga", 0.9968, 0.2488, 0.3146], ["In", 0.2472, 0.9975, 0.314], ["Ga", 0.0025, 0.7526, 0.3121], ["In", 0.2506, 0.4966, 0.3151], ["Ga", 0.4973, 0.252, 0.3154], ["In", 0.7588, 0.01, 0.3132], ["Ga", 0.4981, 0.7483, 0.3127], ["In", 0.7408, 0.4888, 0.3151], ["As", 0.1151, 0.125, 0.2743], ["As", 0.385, 0.375, 0.2743], ["As", 0.1151, 0.625, 0.2743], ["As", 0.385, 0.875, 0.2743], ["As", 0.6151, 0.125, 0.2743], ["As", 0.885, 0.375, 0.2743], ["As", 0.6151, 0.625, 0.2743], ["As", 0.885, 0.875, 0.2743], ["Ga", 0.0, 0.0, 0.2351], ["In", 0.25, 0.25, 0.2351], ["Ga", 0.0, 0.5, 0.2351], ["In", 0.25, 0.75, 0.2351], ["Ga", 0.5, 0.0, 0.2351], ["In", 0.75, 0.25, 0.2351], ["Ga", 0.5, 0.5, 0.2351], ["In", 0.75, 0.75, 0.2351], ["As", 0.1151, 0.375, 0.1959], ["As", 0.385, 0.125, 0.1959], ["As", 0.1151, 0.875, 0.1959], ["As", 0.385, 0.625, 0.1959], ["As", 0.6151, 0.375, 0.1959], ["As", 0.885, 0.125, 0.1959], ["As", 0.6151, 0.875, 0.1959], ["As", 0.885, 0.625, 0.1959], ["Ga", 0.0, 0.25, 0.1568], ["In", 0.25, 0.0, 0.1568], ["Ga", 0.0, 0.75, 0.1568], ["In", 0.25, 0.5, 0.1568], ["Ga", 0.5, 0.25, 0.1568], ["In", 0.75, 0.0, 0.1568], ["Ga", 0.5, 0.75, 0.1568], ["In", 0.75, 0.5, 0.1568], ["As", 0.1151, 0.125, 0.1176], ["As", 0.385, 0.375, 0.1176], ["As", 0.1151, 0.625, 0.1176], ["As", 0.385, 0.875, 0.1176], ["As", 0.6151, 0.125, 0.1176], ["As", 0.885, 0.375, 0.1176], ["As", 0.6151, 0.625, 0.1176], ["As", 0.885, 0.875, 0.1176], ["Ga", 0.9968, 0.0023, 0.078], ["In", 0.2503, 0.2483, 0.0795], ["Ga", 0.9995, 0.5033, 0.0784], ["In", 0.2503, 0.7498, 0.0767], ["Ga", 0.51, 0.9904, 0.0789], ["In", 0.7579, 0.242, 0.0782], ["Ga", 0.5043, 0.4976, 0.0802], ["In", 0.7448, 0.7578, 0.0772], ["As", 0.1168, 0.374, 0.0397], ["As", 0.3869, 0.1174, 0.0426], ["As", 0.1003, 0.8713, 0.0379], ["As", 0.3981, 0.6201, 0.0402], ["As", 0.6258, 0.3794, 0.0421], ["As", 0.8784, 0.1137, 0.0339], ["As", 0.6034, 0.8657, 0.0356], ["As", 0.8863, 0.631, 0.0394], ["Ga", 0.9782, 0.2707, 0.0047], ["In", 0.2427, 0.0022, 0.0052], ["Ga", 0.9696, 0.7612, 0.9946], ["In", 0.2585, 0.495, 0.0039], ["Ga", 0.5213, 0.2329, 0.0108], ["In", 0.7357, 0.9835, 0.9926], ["Ga", 0.5072, 0.6938, 0.9876], ["In", 0.7511, 0.5066, 0.9999], ["O", 0.5882, 0.9427, 0.8816], ["Nb", 0.5078, 0.8768, 0.7589], ["Nb", 0.8721, 0.0835, 0.8077], ["O", 0.6723, 0.1644, 0.8873], ["Nb", 0.6162, 0.1397, 0.6273], ["Nb", 0.9043, 0.346, 0.9367], ["Nb", 0.843, 0.9435, 0.5494], ["O", 0.6313, 0.2513, 0.5882], ["O", 0.5641, 0.102, 0.4179], ["O", 0.4982, 0.4515, 0.5045], ["O", 0.7169, 0.8127, 0.8322], ["O", 0.5574, 0.5417, 0.9708], ["O", 0.2871, 0.103, 0.7828], ["O", 0.2536, 0.6715, 0.9016], ["O", 0.6622, 0.2929, 0.5109], ["O", 0.2052, 0.2473, 0.8276], ["Nb", 0.0767, 0.5745, 0.4556], ["O", 0.1586, 0.9138, 0.8159], ["Ti", 0.7301, 0.0014, 0.8905], ["O", 0.0829, 0.9746, 0.4833], ["O", 0.017, 0.6411, 0.8515], ["Ti", 0.3039, 0.8453, 0.8196], ["Nb", 0.395, 0.5474, 0.4791], ["Ti", 0.9955, 0.1935, 0.5639], ["O", 0.0313, 0.0915, 0.8193], ["O", 0.7009, 0.6834, 0.8942], ["Nb", 0.5661, 0.3439, 0.4732], ["Nb", 0.1853, 0.0888, 0.8287], ["Nb", 0.4791, 0.4494, 0.939], ["O", 0.8507, 0.8423, 0.9711], ["O", 0.3317, 0.9961, 0.8403], ["O", 0.0366, 0.7575, 0.9485], ["O", 0.8553, 0.8427, 0.7386], ["O", 0.6129, 0.0068, 0.6571], ["O", 0.5399, 0.6313, 0.8406], ["O", 0.1931, 0.8151, 0.5217], ["Nb", 0.1886, 0.0264, 0.9256], ["O", 0.5614, 0.6313, 0.4783], ["O", 0.1151, 0.2552, 0.5378], ["O", 0.7524, 0.2884, 0.9489], ["O", 0.4679, 0.9181, 0.4269], ["O", 0.0181, 0.7095, 0.4774], ["Nb", 0.4476, 0.0166, 0.8788], ["O", 0.6386, 0.7965, 0.7619], ["O", 0.8531, 0.3016, 0.8874], ["O", 0.9687, 0.8347, 0.5503], ["O", 0.1729, 0.2786, 0.4547], ["O", 0.814, 0.8698, 0.9061], ["O", 0.4244, 0.8885, 0.5553], ["Ti", 0.8957, 0.0617, 0.6336], ["O", 0.8687, 0.2769, 0.5596], ["O", 0.6072, 0.6502, 0.4068], ["O", 0.8306, 0.0381, 0.8542], ["O", 0.5417, 0.2016, 0.6658], ["Ti", 0.7219, 0.233, 0.5503], ["Nb", 0.0451, 0.8391, 0.5063], ["O", 0.508, 0.2966, 0.9658], ["O", 0.6783, 0.3401, 0.4391], ["O", 0.4069, 0.3048, 0.8013], ["O", 0.3962, 0.6918, 0.4392], ["O", 0.8692, 0.9076, 0.4962], ["O", 0.4891, 0.1363, 0.8405], ["O", 0.5299, 0.054, 0.5058], ["Ti", 0.5652, 0.0742, 0.6991], ["Nb", 0.1651, 0.3458, 0.4984], ["Nb", 0.3112, 0.3713, 0.8365], ["O", 0.4782, 0.1382, 0.9097], ["Ti", 0.5506, 0.2571, 0.8674], ["O", 0.7681, 0.5051, 0.8537], ["O", 0.7754, 0.9804, 0.7847], ["O", 0.3953, 0.3281, 0.8738], ["O", 0.2246, 0.1211, 0.9613], ["Nb", 0.7977, 0.7956, 0.7877], ["O", 0.0612, 0.4644, 0.4945], ["O", 0.296, 0.4236, 0.5054], ["O", 0.3171, 0.0975, 0.4365], ["O", 0.9467, 0.8184, 0.8085], ["O", 0.7917, 0.6075, 0.9564], ["O", 0.4854, 0.1651, 0.74], ["O", 0.0042, 0.2432, 0.9537], ["O", 0.3344, 0.9611, 0.909], ["O", 0.8939, 0.4002, 0.9858], ["O", 0.2133, 0.8904, 0.9584], ["O", 0.6376, 0.3297, 0.8362], ["O", 0.7235, 0.0755, 0.5447], ["O", 0.9702, 0.4902, 0.4299], ["O", 0.6126, 0.1277, 0.9867], ["O", 0.702, 0.0662, 0.7204], ["Nb", 0.4345, 0.1499, 0.785], ["O", 0.0048, 0.1433, 0.6108], ["Nb", 0.5454, 0.747, 0.4484], ["O", 0.9083, 0.0107, 0.6803], ["O", 0.3261, 0.9641, 0.4854], ["O", 0.4695, 0.2225, 0.4673], ["Nb", 0.3615, 0.8292, 0.5145], ["O", 0.1731, 0.4413, 0.8614], ["O", 0.3743, 0.8093, 0.7772], ["O", 0.2044, 0.8471, 0.4343], ["O", 0.5191, 0.9997, 0.7882], ["O", 0.9377, 0.0843, 0.7553], ["O", 0.8186, 0.2305, 0.8083], ["O", 0.9495, 0.0672, 0.5422], ["Nb", 0.7992, 0.3537, 0.8445], ["O", 0.4084, 0.7986, 0.8557], ["Ti", 0.8145, 0.9377, 0.45], ["O", 0.1701, 0.6256, 0.9799], ["O", 0.114, 0.0632, 0.4128], ["Ti", 0.9639, 0.8702, 0.9221], ["O", 0.6931, 0.8682, 0.5481], ["O", 0.7819, 0.0795, 0.4435], ["O", 0.3659, 0.6679, 0.5124], ["O", 0.6153, 0.7715, 0.9617], ["Ti", 0.069, 0.7905, 0.8377], ["O", 0.051, 0.8527, 0.8811], ["O", 0.4866, 0.944, 0.7146], ["O", 0.3468, 0.5301, 0.8307], ["Nb", 0.4564, 0.0564, 0.4582], ["O", 0.2353, 0.5583, 0.4583], ["O", 0.8519, 0.9573, 0.6004], ["O", 0.4678, 0.4614, 0.4375], ["O", 0.0274, 0.0019, 0.9347], ["O", 0.1747, 0.0951, 0.8798], ["O", 0.3752, 0.7254, 0.9631], ["O", 0.5473, 0.0432, 0.5893], ["Nb", 0.5701, 0.9703, 0.5464], ["Nb", 0.8475, 0.9964, 0.7273], ["Nb", 0.6263, 0.1988, 0.939], ["Ti", 0.7432, 0.7382, 0.9394], ["O", 0.5088, 0.8402, 0.4923], ["O", 0.9531, 0.4076, 0.8298], ["O", 0.448, 0.5583, 0.9014], ["O", 0.7791, 0.6445, 0.7975], ["O", 0.1144, 0.6227, 0.4052], ["O", 0.7234, 0.0487, 0.9386], ["O", 0.9831, 0.4667, 0.9125], ["O", 0.5798, 0.3483, 0.909], ["O", 0.9073, 0.8977, 0.4134], ["O", 0.7752, 0.1551, 0.6349], ["O", 0.2218, 0.7207, 0.8332], ["Nb", 0.2273, 0.7278, 0.9477], ["Nb", 0.0281, 0.492, 0.8641], ["Nb", 0.3747, 0.6441, 0.865], ["O", 0.3363, 0.442, 0.9571], ["Ti", 0.1978, 0.9842, 0.4496], ["Nb", 0.6892, 0.6562, 0.8462], ["O", 0.6981, 0.8302, 0.4396]]}, "definitions": "The barrier for holes is the channel's valence edge less the insulator's, and that for electrons is the insulator's conduction edge less the channel's. By our own rule, the glass's valence edge passes over one filled level for every 20 anions, which in oxides usually puts it 0.2 to 0.7 eV under the highest, and with nitrogen can put it further. Its conduction edge passes over up to as many empty levels that are spread over fewer than ten atoms.", "run_times": ["r²SCAN and HSE06 on the channel's crystal in our DFT code (8 atoms): 279 s on 16 vCPUs (AMD EPYC).", "melt, quench and vibrations of the glass with PET-MAD, 6 runs (104 atoms): 1,770 to 3,631 s each on 4 vCPUs (AMD EPYC).", "r²SCAN relaxation of the glass in our DFT code, 6 runs (104 atoms): 393 to 1,127 s each on 16 vCPUs (AMD EPYC, Intel Xeon).", "levels of the glass in our DFT code, once with HSE06 and twice with dielectric-dependent PBE0, 6 runs (104 atoms): 400 to 1,163 s each on 16 vCPUs (AMD EPYC, Intel Xeon).", "melt and quench of the insulator on the channel with PET-MAD, 10 runs (234 atoms): 560 to 1,214 s each on 16 vCPUs (AMD EPYC, Intel Xeon).", "r²SCAN relaxation of the stack in our DFT code, 10 runs (234 atoms): 339 to 1,040 s each on 16 vCPUs (AMD EPYC, Intel Xeon)."]}